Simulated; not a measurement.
{"formula": "GaTaCl6", "space_group": "R-3", "property": "Bader charges", "method": {"name": "r²SCAN+rVV10, with Bader's analysis of the density", "program": "our DFT code", "known_error": "In our tests on over 100 crystals, our DFT code's and VASP's mean charges of an element differed by 0.01 e in the median, and by about 0.3 e at most, in perchlorates, where our DFT code's match a calculation with all the electrons."}, "notes": ["A Bader charge is not an oxidation state: in a salt it's usually smaller, and in an alloy it also counts how the atoms share the space.", "Our own script averages the atoms' charges, and gives any maximum of the density on a bond between two like atoms of a non-metal or metalloid to those atoms.", "The values leave out spin–orbit coupling.", "The remaining notes are on the crystal's structure and ground state.", "The gap of a halide in r²SCAN+rVV10 is typically 25 to 35% too narrow, by our tests."], "structure": {"cell": {"a": 6.408, "c": 17.849}, "sites": [["Ga", "3a", 0, 0, 0], ["Ta", "3b", 0, 0, 0.5], ["Cl", "18f", 0.0436, 0.3209, 0.4242]], "relaxed_in": "r²SCAN+rVV10", "starting_structure": "a calculated one from the Alexandria database"}, "values": {"mean_charges_e": {"Ga": 0.82, "Ta": 2.6, "Cl": -0.57}, "mean_basin_volumes_Å3": {"Ga": 22.8, "Ta": 10.8, "Cl": 29.6}}, "ground_state": {"method": "r²SCAN+rVV10", "program": "our DFT code", "energy_above_hull_meV_per_atom": 66, "magnetic_order": "none"}, "run_times": {"this_property": ["Our DFT code, r²SCAN+rVV10 single point with Bader charges (8 atoms, 6×6×6 k-mesh): 33 s on 4 vCPUs (Intel Xeon)."]}}